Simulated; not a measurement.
{"formula": "ScNbPt2Sn2", "space_group": "Pmn2_1", "property": "Seebeck coefficient against doping and temperature", "of": {"carriers": "electrons"}, "method": {"name": "Boltzmann equation at a constant relaxation time, on r²SCAN's bands with spin–orbit coupling", "program": "The DFT code and BoltzTraP2 26.3.1", "known_error": "In our tests on 18 doped crystals with gaps under 1 eV in r²SCAN, it missed 76 measured coefficients by 24 μV/K in the median, and nine in ten by under 100. Our checks add no k-points between the lines that a note describes, so a value can occasionally be off by several times what they show, above all where many bands cross near an edge, as in a supercell."}, "notes": ["In an intermetallic compound of a transition metal, HSE06 can make the gap far too wide.", "Each mass is that of one parabolic band with as many electrons and the same conductivity or Seebeck coefficient. Those are of the electrons alone, and count the undoped crystal's own among them.", "The values without an axis are for grains of all orientations side by side.", "While one sign of carrier conducts, the coefficient depends on how the relaxation time changes with energy, and not on its length. The second set of values has scattering in proportion to the density of states, which in doped crystals missed measurements by more, nearly always falling short, and sometimes had the wrong sign.", "The highest power factor is sought among the dopings of 10¹⁷ to 10²¹ per cm³ that give the coefficient the carriers' own sign, and leave the Fermi level within 0.5 eV of the gap.", "Doping only moves the Fermi level in the static crystal's bands, which is crude at 10²¹ per cm³. Phonon drag and polarons are left out, and whether the crystal can be so doped or so heated isn't calculated.", "The remaining notes are on the crystal's structure and ground state.", "In an intermetallic compound, boride, carbide or silicide of a transition metal, the gap in r²SCAN can be too wide as well as too narrow."], "caution": "Some of these results are doubtful; see the notes after them.", "structure": {"cell": {"a": 4.45, "b": 8.914, "c": 6.298}, "sites": [["Sc", "2a", 0, 0.1229, 0], ["Nb", "2a", 0, 0.6254, 0.009], ["Pt", "2a", 0, 0.3842, 0.2664], ["Pt", "2a", 0, 0.865, 0.2437], ["Sn", "2a", 0, 0.1219, 0.4953], ["Sn", "2a", 0, 0.6292, 0.5146]], "relaxed_in": "r²SCAN", "starting_structure": "a calculated one from the Open Quantum Materials Database"}, "values": {"net_doping_per_cm3": [1e+18, 1e+19, 1e+20, 1e+21], "seebeck_coefficient_microvolt_per_K": {"300 K": [-531, -335, -157, -45], "600 K": [-430, -433, -245, -95], "900 K": [-72, -279, -300, -136]}, "seebeck_coefficient_with_scattering_by_density_of_states_microvolt_per_K": {"300 K": [-467, -272, -98, -17], "600 K": [-371, -362, -176, -36], "900 K": [-9, -198, -225, -63]}, "seebeck_coefficient_by_axis_microvolt_per_K": {"a": {"300 K": [-537, -341, -163, -48], "600 K": [-318, -437, -252, -97], "900 K": [59, -184, -301, -136]}, "b": {"300 K": [-510, -314, -128, -9], "600 K": [-510, -390, -198, -69], "900 K": [-198, -327, -261, -120]}, "c": {"300 K": [-532, -336, -160, -45], "600 K": [-518, -438, -249, -96], "900 K": [-221, -362, -305, -138]}}, "conductivity_over_relaxation_time_1e18_per_ohm_m_s": {"300 K": [0.034, 0.33, 3.1, 21], "600 K": [0.038, 0.27, 2.6, 19], "900 K": [0.29, 0.36, 2.1, 17]}, "conductivity_over_relaxation_time_by_axis_1e18_per_ohm_m_s": {"a": {"300 K": [0.037, 0.37, 3.6, 26], "600 K": [0.05, 0.32, 3.1, 24], "900 K": [0.45, 0.5, 2.6, 21]}, "b": {"300 K": [0.013, 0.13, 1.1, 2.9], "600 K": [0.01, 0.079, 0.7, 3.0], "900 K": [0.052, 0.077, 0.48, 2.9]}, "c": {"300 K": [0.051, 0.5, 4.7, 33], "600 K": [0.055, 0.42, 4.0, 31], "900 K": [0.36, 0.52, 3.4, 27]}}, "undoped_seebeck_coefficient_microvolt_per_K": {"300 K": -121, "600 K": -57, "900 K": -41}, "undoped_seebeck_coefficient_with_scattering_by_density_of_states_microvolt_per_K": {"300 K": -244, "600 K": -30, "900 K": 18}, "undoped_seebeck_coefficient_by_axis_microvolt_per_K": {"a": {"300 K": 266, "600 K": 139, "900 K": 89}, "b": {"300 K": -750, "600 K": -366, "900 K": -173}, "c": {"300 K": -509, "600 K": -274, "900 K": -195}}, "undoped_conductivity_over_relaxation_time_1e18_per_ohm_m_s": {"300 K": 3.8e-05, "600 K": 0.027, "900 K": 0.29}, "undoped_conductivity_over_relaxation_time_by_axis_1e18_per_ohm_m_s": {"a": {"300 K": 6e-05, "600 K": 0.043, "900 K": 0.46}, "b": {"300 K": 9.8e-06, "600 K": 0.0052, "900 K": 0.05}, "c": {"300 K": 4.4e-05, "600 K": 0.031, "900 K": 0.35}}, "undoped_carriers_of_each_sign_per_cm3": {"300 K": 630000000000000.0, "600 K": 5.2e+17, "900 K": 6.8e+18}, "fermi_level_above_the_conduction_band_bottom_eV": {"300 K": [-0.09, -0.03, 0.04, 0.2], "600 K": [-0.24, -0.13, 0.0, 0.19], "900 K": [-0.29, -0.24, -0.08, 0.15]}, "conductivity_mass_in_electron_masses": {"300 K": [0.84, 0.84, 0.9, 1.4], "600 K": [1.0, 1.0, 1.1, 1.5], "900 K": [1.3, 1.3, 1.3, 1.7]}, "seebeck_mass_in_electron_masses": {"300 K": [1.3, 1.3, 1.4, 1.5], "600 K": [1.5, 1.5, 1.5, 1.7], "900 K": [1.6, 1.6, 1.6, 1.8]}, "highest_power_factor_over_relaxation_time_1e10_W_per_m_K2_s": {"300 K": 7.8, "600 K": 20, "900 K": 32}, "doping_at_that_power_factor_per_cm3": {"300 K": 1e+20, "600 K": 4e+20, "900 K": 8e+20}, "seebeck_coefficient_at_that_power_factor_microvolt_per_K": {"300 K": -136, "600 K": -149, "900 K": -153}, "gap_of_these_bands_eV": 0.58}, "ground_state": {"method": "r²SCAN", "program": "dft", "energy_above_hull_meV_per_atom": 14, "magnetic_order": "none"}, "notes_on_the_results": {"notes": ["The undoped crystal's own electrons and holes change the coefficient by 10 μV/K or more up to 10¹⁸ per cm³ at 600 K and up to 10¹⁹ at 900 K, and the second set's often at heavier doping and lower temperature too. Those values hang on the gap, and on giving electrons and holes the same relaxation time. HSE06 gives these bands a gap of 0.88 eV.", "The bands have a gap of 0.58 eV, against a gap of 0.61 eV without spin–orbit coupling.", "Within 0.3 eV of their bottom, the conduction bands have minima at the zone-boundary point k = (0.5, 0, 0) (one valley, shared by 2 bands), at the zone-boundary point k = (0.5, 0, 0) (one valley, 0.27 eV higher), at the zone-boundary point k = (0.5, 0, 0) (one valley, 0.29 eV higher) and at Γ (one valley, 0.29 eV higher). Here k is in the reciprocal axes of the conventional cell. Valleys with a barrier of under 15 meV between them count as one. Where two bands cross, the interpolation can make the crossing look like a valley.", "The sums count the calculated bands' states within 1.2 eV of the band edges, with BoltzTraP2's limit on the Fermi function's argument (fd._FD_XMAX) set to 60. For the second set, our script finds the mean squared velocity at each energy in bins of 0.005 meV, on up to eight randomly shifted k-meshes.", "BoltzTraP2 interpolated the bands from 377 k-points that symmetry leaves distinct, and misses further points near the edges by about 1 meV. The crystal's lattice planes lie up to 8.9 Å apart, so each k-point near a band edge was put on a line of 12 across the zone, at right angles to those planes. As a check, the sums were repeated with lines of half as many, and with a Fourier series that is smoother from one line to the next, each time with other random shifts. That changes the given tables of Seebeck coefficients and conductivities by 2% or less, with a coefficient's size taken as at least 86 μV/K and at most 500.", "The undoped values hang on the gap, and the coefficient above all on the assumption that electrons and holes have the same relaxation time. At 900 K the two sets disagree even in its sign, so the bands alone don't settle it. At 300 K they hold only for a perfect crystal, since a real one's defects can outnumber so few carriers.", "The remaining notes are on the crystal's structure and ground state.", "The crystal lies 14 meV per atom above another structure of this formula, one from our own calculations in space group I-42d."]}, "run_times": {"this_property": ["r²SCAN+SOC single point with band energies, 3 runs (12 atoms, 80 k-points): from 42 s (bands at 36 k-points) to 63 s (bands at 81 k-points) on 16 vCPUs (AMD EPYC), summing to 2.5 min.", "r²SCAN+SOC single point with band energies (12 atoms, 80 k-points, bands at 201 k-points): 4.1 min on 16 vCPUs (Intel Xeon).", "BoltzTraP2, band interpolation and Boltzmann transport, 3 runs (12 atoms, 28 bands): from 18 s (250 irreducible k-points) to 25 s (377 irreducible k-points) on 4 vCPUs (AMD EPYC), summing to 62 s.", "BoltzTraP2, band interpolation and search for valleys (12 atoms, 28 bands, 182 irreducible k-points): 2 s on 4 vCPUs (AMD EPYC).", "Together these used 1.8 vCPU-hours."]}}